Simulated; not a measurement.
{"formula": "TaTe4I", "space_group": "P-1", "property": "point defect", "of": {"defect": "O on I's site"}, "method": {"name": "r²SCAN+rVV10 supercell at one k-point, searched from several starting structures in PBEsol, corrected for its size, and set against HSE06's band edges", "program": "VASP 6.6.1, with our DFT code for the band edges and the permittivity, and pydefect 0.10.1 for the correction", "known_error": "Twenty-four acceptors' levels were 0.26 eV from measured ones on average, and mostly too deep; formation energies were 0.5 eV off for Schottky and Frenkel pairs, nearly all in halides, and a like calculation of neutral oxygen vacancies was 0.8 eV off."}, "caution": "Some of these results are doubtful; see the notes after them.", "structure": {"cell": {"a": 6.729, "b": 7.918, "c": 8.568, "alpha": 112.53, "beta": 102.53, "gamma": 101.03}, "sites": [["Ta", "2i", 0.2495, 0.0013, 0.4989], ["Te", "2i", 0.0315, 0.8773, 0.7069], ["Te", "2i", 0.1198, 0.3288, 0.6704], ["Te", "2i", 0.3836, 0.8568, 0.1916], ["Te", "2i", 0.4614, 0.7483, 0.5751], ["I", "2i", 0.2489, 0.4004, 0.0728]], "relaxed_in": "r²SCAN+rVV10", "starting_structure": "a calculated one from the Materials Project"}, "values": {"host_band_gap_eV": 0.68, "stable_charges": [1, -1], "further_charges_may_be_stable": true, "transition_levels": [{"charges": "+1/-1", "above_valence_band_eV": 0.09, "below_conduction_band_eV": 0.59}], "formation_energy_with_fermi_level_at_valence_band_top_eV": {"+1": 4.05, "-1": 4.24}, "formation_energy_with_fermi_level_in_mid_gap_eV": 3.9, "growth_for_these_energies": {"chemical_potentials_from_elements_at_0_K_eV": {"O": -3.79, "I": -0.42}, "in_equilibrium_with": ["elemental Te", "solid TaTe₄ from the Materials Project", "solid TaO₂I (structure by analogy)"]}}, "ground_state": {"method": "r²SCAN+rVV10", "program": "our DFT code", "energy_above_hull_meV_per_atom": 0, "magnetic_order": "none"}, "notes_on_the_results": {"notes": ["Charges from +1 to −1 were calculated, in a supercell of 48 atoms whose images lie 11.3 Å apart. There, at one mean-value k-point, away from Γ, VASP relaxed ten defect structures with PBEsol, and then, with r²SCAN+rVV10, the best at each charge that the defect held. A relaxation stops, often at its first step in the second functional, once it is predicted to gain under 4 meV more in the first or 8 meV in the second, and that gain is counted. One that runs out of steps may have up to 50 meV left. The size correction (after Kumagai and Oba) uses a static permittivity of 10 to 39 by axis, from our DFT code's perturbation theory with r²SCAN. That functional gives this crystal a direct gap of only 0.50 eV, so the permittivity is a rough one, from a coarse k-mesh that avoids the points of high symmetry.", "Aligned by the mean electrostatic potential, HSE06's valence-band top lies 0.21 eV below r²SCAN+rVV10's, and its conduction-band bottom 0.03 eV above r²SCAN+rVV10's, whose gap is 0.44 eV with the supercell's settings. These values leave out spin–orbit coupling, which narrows the ground state's gap by 0.08 eV. Unless it is said below, a deep level stays put while those edges move, so its depth changes by that edge's shift.", "The level (+1/−1) takes more than one electron at once, but there the charge 0 lies 0.08 eV higher by a hydrogen-like estimate, so near that a negative U isn't shown.", "At a charge of −1, it has 2 Te at 2.11 Å, where I had 2 Te at 3.16 to 3.23 Å, and lies 1.0 Å off the site. At a charge of +1, it has 1 I at 1.96 Å and 2 Te at 2.53 to 2.58 Å, where I had 2 Te at 3.16 to 3.23 Å, and lies 1.8 Å off the site.", "By these energies the crystal can't form from I₂ at 1000 K and 1 bar (−1.06 eV for I), so the growth that needs the least of that gas is taken, whether or not it is the best.", "The level (+1/−1) lies so near the valence-band top that the charge +1 may not be stable. Only the nearest neighbours are listed, so longer bonds may be left out.", "The remaining notes are on the crystal's structure and ground state.", "In r²SCAN+rVV10, a gap as narrow as this crystal's is often half the real one, or less."]}, "run_times": {"this_property": ["Our DFT code, r²SCAN single point (12 atoms, 36 k-points): 15 s on 4 vCPUs (AMD EPYC).", "Our DFT code, r²SCAN single point (12 atoms, 120 k-points): 14 s on 16 vCPUs (AMD EPYC).", "Our DFT code, r²SCAN single point with band energies, 3 runs (12 atoms, 72 k-points): from 12 s (bands at 30 k-points) to 35 s (bands at 204 k-points) on 16 vCPUs (AMD EPYC), summing to 64 s.", "Our DFT code, HSE06 single point with band energies (12 atoms, 48 k-points, bands at 5 k-points): 3.3 min on 32 vCPUs (AMD EPYC).", "Our DFT code, HSE06 single point (12 atoms, 48 k-points): 2.1 min on 32 vCPUs (AMD EPYC).", "Our DFT code, r²SCAN single point with band energies (12 atoms, 60 k-points, bands at 4 k-points): 28 s on 4 vCPUs (AMD EPYC).", "Our DFT code, r²SCAN DFPT permittivity and Born charges with their ground state (12 atoms, 36 k-points): 7.5 min on 16 vCPUs (AMD EPYC).", "Our DFT code, r²SCAN DFPT Γ-point phonons with their ground state (12 atoms, 36 k-points): 67 s on 16 vCPUs (AMD EPYC).", "pydefect, finite-size charge corrections, 9 runs: 2 to 4 s each on 4 vCPUs, summing to 25 s.", "Its runs, timed or not, include those on the perfect crystal, and any on an element, but not those behind its hull of competing phases."]}}